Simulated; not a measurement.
{"formula": "Ca2ZnBiSb", "space_group": "Cmc2_1", "property": "refractive index and optical absorption", "method": {"name": "r²SCAN+rVV10 by independent particles, moved to HSE06's gap, without excitons, local fields, phonons or spin–orbit coupling", "program": "dft", "known_error": "In our test on PbTe, whose gap spin–orbit coupling nearly closes, this method falsely made it a solar cell of 28% efficiency."}, "notes": ["If p, d or f levels of Bi and Sb form a band edge, spin–orbit coupling mixes them, which can shrink the spread between polarisations.", "The remaining notes are on the crystal's structure and ground state.", "Without spin–orbit coupling, the gap in r²SCAN+rVV10 of a compound of Pb, Bi or Po can be far wider than the real one, as it is in PbTe and Bi₂Te₃.", "With spin–orbit coupling a gap in r²SCAN+rVV10 is usually too narrow, so it needn't be nearer the real one than the gap without."], "caution": "Some of these results are doubtful; see the notes after them.", "structure": {"cell": {"a": 4.579, "b": 17.199, "c": 7.186}, "sites": [["Ca", "4a", 0, 0.0167, 0], ["Ca", "4a", 0, 0.1993, 0.2861], ["Zn", "4a", 0, 0.4101, 0.16], ["Bi", "4a", 0, 0.1705, 0.7607], ["Sb", "4a", 0, 0.4324, 0.779]], "relaxed_in": "r²SCAN+rVV10", "starting_structure": "a calculated one from the Open Quantum Materials Database"}, "values": {"refractive_index_at_long_wavelengths": 3.57, "electronic_permittivity": 12.8, "refractive_index_at_589_nm": 4.49, "refractive_index_at_589_nm_by_polarisation": {"along a": 4.72, "along b": 4.55, "along c": 4.2}, "birefringence_at_long_wavelengths": 0.103, "birefringence_at_589_nm": 0.516, "abbe_number": null, "onset_of_direct_absorption_at_1_per_μm_eV": 0.65, "onset_above_band_gap_eV": 0.2, "onset_of_direct_absorption_at_10_per_μm_eV": 1.97, "direct_absorption_at_589_nm_per_μm": 14, "efficiency_of_an_ideal_solar_cell_0.5_μm_thick_by_direct_absorption_percent": 10.4}, "ground_state": {"method": "r²SCAN+rVV10", "program": "dft", "energy_above_hull_meV_per_atom": 0, "magnetic_order": "none"}, "notes_on_the_results": {"notes": ["Spin–orbit coupling takes much of HSE06's gap, so this spectrum, which lacks it, may be far from the real one.", "Every transition is moved up by 0.15 eV, which makes the least direct gap 0.59 eV, as in HSE06. The band gap in HSE06 is 0.45 eV, and without phonons nothing is absorbed between the two.", "The transition across r²SCAN+rVV10's least direct gap, at Γ, is allowed: its Kane energy 2|p|²/m is 1.70 eV, as a mean over polarisations (0.00 along a, 0.00 along b and 5.1 along c).", "Some polarisation reaches 1 per μm at 0.60 eV, and at 0.88 eV all of them do, a spread of 0.27 eV. By axis, it is first reached at 0.88 eV along a, 0.76 eV along b and 0.60 eV along c.", "Up to 8 eV, the mean ε₂, smoothed, has a peak of 24 at 3.0 eV.", "Light of 589 nm lies above the direct gap, so the index there is the real part of a complex one, which we haven't tested and which can change fast with the wavelength. The mean index rises by 0.6190 from 656 to 486 nm, for an Abbe number of 5.7, which doesn't count, since the crystal absorbs at or near those wavelengths.", "Sunlight (AM1.5G) offers 66.8 mA/cm² above the band gap of 0.45 eV, of which a film 500 nm thick on a mirror, with no reflection at its front, absorbs 56.9 by direct transitions. With only the radiative loss of a perfect absorber with that gap, a film's efficiency would be 10.4%.", "Spin–orbit coupling, which is left out, narrows the least direct gap by 0.36 eV, and may move the onsets by as much. A solar cell's efficiency could be far from this one.", "Spin–orbit coupling may invert these bands, which would make this spectrum's edge false.", "The onsets share the error of HSE06's gap. In our tests on 27 semiconductors to which it gave under 1 eV, HSE06 missed the measured gap by 0.2 eV on average."]}, "run_times": {"this_property": ["HSE06 single point with band energies, 2 runs (10 atoms, 48 k-points): 32 s (bands at 2 k-points) and 40 s (bands at 4 k-points) on 16 vCPUs (AMD EPYC).", "r²SCAN+rVV10 single point with independent-particle optics, 2 runs (10 atoms, 144 k-points): 49 s (1 k-point for the optics, 34 empty bands) and 12 min (71 empty bands) on 4 vCPUs (AMD EPYC).", "Together these used 72 vCPU-minutes."]}}